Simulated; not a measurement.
{"material": "amorphous SiO₂/largely crystalline HfO₂ with an oxide layer of 75% Mo and 25% Ti", "family": "dipole layers between amorphous silica and largely crystalline hafnia", "design": {"dopant": "Mo", "codopant": "Ti", "share": 25}, "added_cations_1e14_per_cm2": {"Mo": 5.44, "Ti": 1.81}, "method": "Learned potentials made this structure. NEP89 quenched the two films, and PET-MAD relaxed them, and then, with every mass set to 25 u, melted the middle of the stack at 5000 K, held it at 3200 K for 4.5 ps, cooled it to 1400 K in 9 ps and then to 100 K, and relaxed it. r²SCAN at 500 eV (PAW, Γ point, dipole correction) then relaxed it for up to 12 steps, towards 0.12 eV/Å. Atoms tagged 0 stayed where the potentials put them, and those tagged 2 moved as one body. The undoped stacks' and crystalline oxides' values were calculated beforehand in the DFT code, with the same PAW files. A threshold shift is the vacuum step of a blank, which is the same stack with a layer of HfO₂, less this stack's.", "check_against_measurements": "This method missed its check: for six elements, differences between mean shifts were 0.32 V off, where 0.25 was allowed and predicting no change gives 0.44. That supports a large change's direction, and not its size. The other quantities are unchecked. No measured shift was compared for Mo. Measured with Ti alone, in other stacks: about +0.25 V for 1 nm of its oxide (Maeng et al., Applied Physics Letters 96, 082905, 2010).", "limits": "There is no silicon channel, gate metal or fixed charge, and the layer was put at the interface by hand. The potentials have no explicit long-range electrostatics. PET-MAD's energies favour large dipoles more than r²SCAN's do, so it probably exaggerates differences between layers. The slab's free faces can set its gap. The melt's height is fixed by an assumed volume for each oxide, which the added thickness mostly repeats.", "note": "This is one small glass. Its step scatters from glass to glass by 0.6 to 1.2 V, depending on the layer, so only the mean of many is a prediction. A state's shares are as the DFT code divides it among the atoms, and another division would give other shares.", "zero_of_the_shifts": "The blank only adds HfO₂ to HfO₂, which should shift nothing, yet its vacuum step lies 0.26 ± 0.05 V from that of the stack with no layer, for an unknown cause. So the zero of these shifts is unsure by about that much, and those from the blank were mostly more negative than the measured ones.", "threshold_shift_of_all_cells_V": {"mean": -0.298, "standard_error": 0.073, "cells": 119, "mean_from_the_stack_with_no_layer": -0.015}, "r2SCAN": {"vacuum_step_hafnia_less_silica_eV": -1.586, "slab_gap_eV": 2.744, "highest_filled_state_shares": {"O": 0.95, "Si": 0.0, "Hf": 0.05, "Mo": 0.0, "Ti": 0.0}, "lowest_empty_state_shares": {"O": 0.37, "Si": 0.0, "Hf": 0.03, "Mo": 0.53, "Ti": 0.07}, "threshold_shift_V": -0.272, "largest_force_left_eV_per_angstrom": 0.588, "dopants": {"Mo": {"effective_coordination_number": 3.73, "oxygen_bond_angstrom": 1.782, "share_of_its_oxygens_on_Si": 0.04, "share_of_its_oxygens_on_Hf": 0.52}, "Ti": {"effective_coordination_number": 4.09, "oxygen_bond_angstrom": 1.848, "share_of_its_oxygens_on_Si": 0.11, "share_of_its_oxygens_on_Hf": 0.44}}, "Si_O_Si_bridges": 47, "oxygens_on_one_Si": 2, "O_O_bonds": 0}, "structure_from_the_learned_potentials": {"cell_angstrom": [10.5, 10.5, 31.0], "elements": "O O Si O Si O O O O O Si Si O O O O O O O Si O O Si O O O O O Si O O O O Si O Si O Si O O Si O O O Si O O O Si O Si Si Si Si Si O O O O O O O O O Si Si Si Si O Si O Si Hf O O O Hf Hf O O O O O O Hf Hf O O O O O O O O O O O O O O O Hf Hf O O Hf Hf O O Hf Hf O O O Hf O O Hf Hf Hf O Hf O O O O O Hf O O Hf Hf O Hf O O O O Hf Hf O O Hf Hf O O Mo O Mo O Ti Mo Ti O O O Mo O O O O O O O O O O O Mo O O O O Mo", "tags": "000100110111100000111011001101010000010101100100101111111100111110000000112212212121222121111221222222112111122221221122112121122211211112121112111111111111111111111111111111", "positions_angstrom": [[3.497, 2.172, 6.552], [4.709, 10.22, 8.879], [0.591, 2.062, 8.914], [7.444, 2.548, 9.606], [2.102, 1.363, 6.562], [1.678, 7.81, 5.455], [0.643, 2.148, 10.52], [3.29, 3.846, 12.041], [9.574, 1.588, 8.571], [8.616, 0.394, 10.716], [6.949, 4.008, 10.002], [9.462, 5.176, 11.621], [5.65, 3.828, 10.938], [1.025, 2.388, 5.897], [9.637, 4.157, 6.645], [4.038, 8.484, 6.107], [7.383, 0.137, 8.522], [5.687, 0.768, 6.712], [4.764, 7.927, 11.107], [4.471, 4.769, 11.501], [10.295, 5.958, 10.459], [10.448, 8.305, 9.188], [4.62, 1.016, 9.875], [8.1, 4.662, 10.908], [1.365, 6.654, 7.835], [8.922, 6.267, 8.266], [8.275, 7.663, 10.545], [2.328, 7.85, 10.114], [2.509, 8.99, 6.213], [8.74, 7.037, 15.174], [2.26, 10.498, 5.687], [3.318, 1.431, 10.75], [4.19, 7.248, 8.483], [8.236, 1.189, 9.39], [9.948, 6.637, 5.92], [6.011, 10.142, 7.854], [7.526, 5.428, 6.226], [3.808, 7.201, 10.029], [5.747, 3.474, 6.627], [5.309, 10.055, 13.641], [4.978, 2.168, 7.167], [9.011, 6.382, 12.652], [10.267, 3.914, 12.275], [4.911, 2.234, 8.81], [9.001, 5.64, 6.774], [6.698, 7.768, 12.801], [5.216, 6.1, 6.587], [1.629, 1.094, 8.111], [0.361, 2.379, 12.104], [0.963, 3.523, 8.274], [5.139, 7.374, 12.608], [9.454, 7.064, 9.576], [5.756, 0.776, 12.645], [3.239, 2.249, 12.18], [8.204, 7.757, 12.195], [3.778, 5.628, 10.337], [5.093, 5.748, 12.613], [1.779, 2.045, 12.834], [6.573, 4.87, 8.68], [2.074, 9.091, 7.765], [8.835, 9.205, 12.666], [5.712, 0.629, 11.028], [9.873, 1.272, 12.744], [4.581, 1.858, 13.018], [8.663, 0.298, 12.314], [6.244, 4.941, 7.073], [4.938, 7.596, 7.115], [1.471, 7.997, 8.76], [6.199, 8.6, 7.387], [1.042, 6.544, 6.236], [1.518, 5.007, 5.952], [0.704, 3.779, 6.672], [9.614, 3.686, 21.463], [5.12, 9.242, 16.557], [6.353, 6.471, 23.73], [9.853, 3.948, 23.54], [4.597, 6.057, 20.151], [8.103, 5.355, 24.022], [8.098, 9.234, 25.476], [1.034, 6.559, 14.334], [6.353, 3.946, 23.538], [3.04, 4.544, 20.112], [2.852, 6.47, 23.732], [0.149, 7.264, 17.065], [4.602, 5.356, 24.022], [1.101, 0.108, 24.008], [8.106, 6.796, 25.542], [8.304, 5.378, 21.939], [9.852, 1.227, 23.722], [5.961, 10.119, 19.583], [2.852, 6.551, 18.672], [0.893, 4.91, 18.559], [4.805, 5.097, 21.933], [4.6, 9.235, 25.48], [4.602, 6.795, 25.545], [1.142, 10.462, 21.85], [6.35, 9.199, 23.527], [4.6, 3.982, 25.491], [9.852, 6.473, 23.72], [4.6, 1.54, 25.537], [9.853, 9.202, 23.525], [6.353, 7.945, 25.113], [2.711, 3.19, 21.522], [4.595, 10.083, 21.804], [2.852, 9.196, 23.526], [1.041, 1.287, 19.17], [9.946, 9.384, 21.354], [7.967, 2.678, 21.543], [0.735, 2.534, 20.877], [1.101, 5.356, 24.021], [9.853, 7.943, 25.107], [1.103, 3.982, 25.493], [1.102, 1.539, 25.539], [10.124, 7.026, 19.579], [2.852, 7.945, 25.113], [2.851, 1.222, 23.721], [4.675, 4.695, 17.937], [6.144, 3.519, 21.434], [9.852, 2.689, 25.12], [6.352, 2.688, 25.119], [1.169, 9.312, 14.507], [3.845, 8.273, 17.87], [8.101, 3.981, 25.495], [3.268, 9.397, 19.419], [2.85, 3.946, 23.537], [6.431, 5.014, 19.876], [2.458, 4.923, 16.238], [4.6, 0.106, 24.006], [1.097, 6.794, 25.542], [6.352, 1.223, 23.724], [7.951, 6.386, 20.245], [2.748, 9.156, 21.393], [8.102, 1.54, 25.541], [1.411, 6.296, 20.282], [6.118, 5.982, 15.924], [9.121, 4.605, 19.698], [1.012, 5.017, 21.806], [1.101, 9.234, 25.479], [9.364, 8.357, 18.315], [8.102, 0.109, 24.007], [0.944, 7.989, 21.409], [10.329, 10.061, 19.446], [6.486, 9.262, 21.344], [2.852, 2.688, 25.116], [7.329, 0.979, 12.964], [1.614, 0.18, 17.518], [2.693, 4.527, 17.858], [5.349, 7.109, 18.431], [4.777, 0.085, 15.385], [4.514, 2.48, 21.898], [2.341, 7.886, 14.546], [10.212, 6.35, 15.605], [9.675, 4.072, 18.023], [3.066, 0.41, 15.334], [8.152, 10.297, 21.937], [0.236, 1.429, 15.4], [0.74, 10.437, 15.953], [7.88, 6.866, 18.128], [4.302, 0.91, 17.827], [7.666, 4.319, 17.476], [3.922, 7.802, 13.609], [8.305, 8.492, 20.242], [6.174, 7.337, 20.98], [5.653, 2.353, 19.65], [2.737, 7.942, 16.239], [9.757, 9.668, 16.695], [10.092, 2.387, 18.292], [2.905, 1.424, 20.182], [4.66, 0.914, 19.47], [5.718, 1.456, 15.672], [9.956, 4.667, 16.179], [3.236, 7.221, 21.089], [2.302, 2.816, 18.015], [6.372, 5.55, 17.518]]}, "structure_after_r2SCAN": {"cell_angstrom": [10.5, 10.5, 31.0], "elements": "O O Si O Si O O O O O Si Si O O O O O O O Si O O Si O O O O O Si O O O O Si O Si O Si O O Si O O O Si O O O Si O Si Si Si Si Si O O O O O O O O O Si Si Si Si O Si O Si Hf O O O Hf Hf O O O O O O Hf Hf O O O O O O O O O O O O O O O Hf Hf O O Hf Hf O O Hf Hf O O O Hf O O Hf Hf Hf O Hf O O O O O Hf O O Hf Hf O Hf O O O O Hf Hf O O Hf Hf O O Mo O Mo O Ti Mo Ti O O O Mo O O O O O O O O O O O Mo O O O O Mo", "tags": "000100110111100000111011001101010000010101100100101111111100111110000000112212212121222121111221222222112111122221221122112121122211211112121112111111111111111111111111111111", "positions_angstrom": [[3.497, 2.172, 6.552], [4.709, 10.22, 8.879], [0.591, 2.062, 8.914], [7.483, 2.57, 9.614], [2.102, 1.363, 6.562], [1.678, 7.81, 5.455], [0.666, 2.126, 10.522], [3.329, 3.744, 12.006], [9.574, 1.588, 8.571], [8.631, 0.412, 10.726], [6.99, 4.029, 10.01], [9.52, 5.194, 11.62], [5.691, 3.827, 10.938], [1.025, 2.388, 5.897], [9.637, 4.157, 6.645], [4.038, 8.484, 6.107], [7.383, 0.137, 8.522], [5.687, 0.768, 6.712], [4.732, 7.856, 11.207], [4.476, 4.717, 11.49], [10.327, 5.938, 10.417], [10.448, 8.305, 9.188], [4.637, 1.013, 9.87], [8.122, 4.709, 10.937], [1.365, 6.654, 7.835], [8.922, 6.267, 8.266], [8.302, 7.664, 10.527], [2.338, 7.845, 10.109], [2.509, 8.99, 6.213], [9.4, 5.089, 14.886], [2.26, 10.498, 5.687], [3.333, 1.354, 10.767], [4.19, 7.248, 8.483], [8.236, 1.189, 9.39], [9.948, 6.637, 5.92], [6.011, 10.142, 7.854], [7.526, 5.428, 6.226], [3.812, 7.186, 10.044], [5.747, 3.474, 6.627], [5.483, 9.824, 13.413], [4.978, 2.168, 7.167], [9.18, 6.453, 12.629], [10.318, 3.912, 12.256], [4.911, 2.234, 8.81], [9.001, 5.64, 6.774], [6.809, 7.57, 12.791], [5.216, 6.1, 6.587], [1.629, 1.094, 8.111], [0.385, 2.364, 12.101], [0.963, 3.523, 8.274], [5.236, 7.27, 12.661], [9.475, 7.054, 9.561], [5.798, 0.727, 12.622], [3.26, 2.157, 12.202], [8.288, 7.752, 12.168], [3.791, 5.609, 10.346], [5.038, 5.657, 12.664], [1.789, 2.009, 12.848], [6.573, 4.87, 8.68], [2.074, 9.091, 7.765], [8.816, 9.225, 12.673], [5.762, 0.665, 10.999], [9.893, 1.28, 12.778], [4.568, 1.703, 13.068], [8.678, 0.322, 12.323], [6.244, 4.941, 7.073], [4.938, 7.596, 7.115], [1.471, 7.997, 8.76], [6.199, 8.6, 7.387], [1.042, 6.544, 6.236], [1.518, 5.007, 5.952], [0.704, 3.779, 6.672], [10.592, 2.913, 21.751], [5.451, 8.598, 16.532], [7.271, 5.629, 24.035], [10.771, 3.106, 23.845], [5.471, 5.306, 20.411], [9.021, 4.514, 24.327], [9.017, 8.393, 25.781], [1.733, 5.673, 14.534], [7.271, 3.104, 23.843], [3.934, 3.781, 20.366], [3.77, 5.628, 24.036], [0.24, 6.347, 16.947], [5.52, 4.514, 24.327], [2.019, -0.734, 24.313], [9.024, 5.954, 25.847], [9.115, 4.534, 22.26], [10.77, 0.385, 24.027], [6.935, 9.486, 20.01], [3.684, 5.765, 18.906], [1.808, 4.13, 18.806], [5.675, 4.249, 22.201], [5.518, 8.394, 25.784], [5.521, 5.953, 25.85], [2.068, 9.67, 22.164], [7.268, 8.357, 23.831], [5.519, 3.14, 25.796], [10.771, 5.631, 24.025], [5.518, 0.698, 25.841], [10.771, 8.36, 23.829], [7.271, 7.103, 25.417], [3.661, 2.433, 21.778], [5.474, 9.256, 22.11], [3.77, 8.354, 23.83], [1.984, 0.464, 19.473], [10.854, 8.639, 21.663], [8.959, 1.891, 21.827], [1.707, 1.782, 21.228], [2.019, 4.514, 24.326], [10.771, 7.102, 25.412], [2.021, 3.14, 25.798], [2.02, 0.697, 25.844], [11.2, 6.364, 19.583], [3.77, 7.103, 25.418], [3.77, 0.381, 24.025], [5.581, 4.007, 18.256], [7.178, 2.805, 21.688], [10.77, 1.847, 25.425], [7.27, 1.847, 25.423], [1.44, 8.505, 14.765], [4.491, 7.536, 18.087], [9.019, 3.14, 25.799], [3.894, 8.573, 19.651], [3.769, 3.104, 23.842], [7.328, 4.3, 20.144], [3.433, 4.148, 16.475], [5.519, -0.735, 24.311], [2.015, 5.953, 25.847], [7.27, 0.381, 24.029], [8.828, 5.603, 20.596], [3.628, 8.362, 21.672], [9.02, 0.698, 25.845], [2.298, 5.536, 20.542], [6.956, 5.374, 16.242], [10.106, 3.962, 20.043], [1.914, 4.255, 22.102], [2.019, 8.393, 25.783], [10.142, 7.593, 18.582], [9.02, -0.732, 24.312], [1.788, 7.188, 21.686], [11.196, 9.345, 19.779], [7.392, 8.47, 21.662], [3.77, 1.847, 25.421], [7.348, 1.014, 12.968], [2.296, -0.416, 17.684], [3.602, 3.768, 18.106], [6.096, 6.496, 18.677], [5.026, -0.648, 15.289], [5.537, 1.617, 21.928], [2.713, 7.223, 14.89], [10.866, 5.138, 15.673], [10.619, 3.302, 18.354], [3.299, -0.362, 15.374], [9.054, 9.504, 22.252], [0.641, 0.679, 15.585], [1.313, 9.772, 16.176], [8.591, 6.226, 18.566], [5.225, 0.294, 18.399], [8.611, 3.77, 17.743], [4.272, 7.682, 13.925], [9.263, 7.636, 20.642], [7.034, 6.566, 21.262], [6.875, 1.713, 19.878], [3.088, 7.265, 16.614], [10.458, 8.968, 17.074], [10.992, 1.65, 18.754], [3.81, 0.685, 20.513], [5.72, 0.38, 19.995], [5.806, 0.756, 15.751], [11.063, 3.543, 16.491], [4.106, 6.423, 21.356], [3.238, 2.069, 18.274], [7.24, 4.92, 17.825]]}, "run_times": ["melt and quench of 2 cells with the learned potential PET-MAD, 64 runs (174 atoms): 2,381 to 6,620 s each on 4 vCPUs (AMD EPYC, Intel Xeon).", "r²SCAN relaxation, 127 runs (174 atoms): 99 to 1,526 s each on 16 vCPUs (AMD EPYC, Intel Xeon).", "HSE06 single point, 4 runs (174 atoms): 614 to 946 s each on 16 vCPUs (AMD EPYC, Intel Xeon)."]}